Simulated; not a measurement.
{"formula": "SrThNb2O8", "space_group": "I-4", "property": "refractive index and optical absorption", "method": {"name": "r²SCAN by independent particles, moved to HSE06's gap, without excitons, local fields, phonons or spin–orbit coupling", "program": "dft", "known_error": "In our tests on 54 crystals with direct gaps over 1.2 eV, it missed the refractive index measured below the gap by 3% on average, while Abbe numbers were about a quarter too high, and absorption near the edge was often only half the measured."}, "notes": ["The onsets share the error of HSE06's gap. In our tests on 35 oxides of early transition metals to which it gave over 4 eV, HSE06's gap was always wider than the measured one, mostly an edge of absorption, by 1.0 eV on average.", "Coordinates of k are in the reciprocal axes of the conventional cell.", "The remaining notes are on the crystal's structure and ground state.", "In a wide-gap oxide of Ti, V, Nb, Ta, Mo or W, the gap in r²SCAN is typically 0 to 15% below the measured edge of absorption, by our tests."], "structure": {"cell": {"a": 5.373, "c": 11.512}, "sites": [["Sr", "2a", 0, 0, 0], ["Th", "2c", 0, 0.5, 0.25], ["Nb", "2b", 0, 0, 0.5], ["Nb", "2d", 0, 0.5, 0.75], ["O", "8g", 0.1548, 0.2434, 0.4093], ["O", "8g", 0.1733, 0.7443, 0.8322]], "relaxed_in": "r²SCAN", "starting_structure": "a calculated one from the Alexandria database"}, "values": {"refractive_index_at_long_wavelengths": 2.05, "electronic_permittivity": 4.19, "refractive_index_at_589_nm": 2.09, "refractive_index_at_589_nm_by_polarisation": {"across c": 2.11, "along c": 2.04}, "birefringence_at_long_wavelengths": 0.063, "birefringence_at_589_nm": 0.068, "abbe_number": 37, "onset_of_direct_absorption_at_1_per_μm_eV": 5.74, "onset_above_band_gap_eV": 0.13, "onset_of_direct_absorption_at_10_per_μm_eV": 5.84, "direct_absorption_at_589_nm_per_μm": 0, "efficiency_of_an_ideal_solar_cell_0.5_μm_thick_by_direct_absorption_percent": 0.0}, "ground_state": {"method": "r²SCAN", "program": "dft", "energy_above_hull_meV_per_atom": 20, "magnetic_order": "none"}, "notes_on_the_results": {"notes": ["Every transition is moved up by 1.07 eV, which makes the least direct gap 5.65 eV, as in HSE06. The band gap in HSE06 is 5.61 eV, and without phonons nothing is absorbed between the two.", "The transition across r²SCAN's least direct gap, at the zone-boundary point k = (0, 0, 1), is weak: its Kane energy 2|p|²/m is 0.19 eV, as a mean over polarisations (0.29 across c and 0.00 along c). That is summed over the 2 transitions within about 0.03 eV of the lowest. The first transition at that point whose mean Kane energy is 1 eV or more lies 0.43 eV higher.", "The polarisations' onsets lie close together: their spread, from where one reaches 1 per μm to where all do, is 0.06 eV.", "Up to 13 eV, the mean ε₂, smoothed by 0.1 eV, has peaks of 5.8 at 6.6 eV, 6.3 at 9.1 eV and 6.3 at 9.8 eV."]}, "run_times": {"this_property": ["HSE06 single point with band energies (12 atoms, 32 k-points, bands at 4 k-points): 14 s on 16 vCPUs (Intel Xeon).", "r²SCAN single point with independent-particle optics (12 atoms, 128 k-points, 112 bands, k·p interpolation between the k-points): 63 s on 4 vCPUs (Intel Xeon).", "r²SCAN single point with independent-particle optics (12 atoms, 128 k-points, 1 k-point for the optics, 51 empty bands): 38 s on 4 vCPUs (Intel Xeon).", "Together these used 10 vCPU-minutes."]}}